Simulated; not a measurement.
{"formula": "Ca2RuAuN", "space_group": "P4/mmm", "property": "Mössbauer parameters", "of": {"nucleus": "197Au"}, "method": {"name": "r²SCAN", "program": "dft", "known_error": "Those of linear gold(I) were 11 to 38% too small, and those of square-planar gold(III) up to 1.9 mm/s off, most of all where the measured one is near zero."}, "notes": ["Spin–orbit coupling is left out, which can move the gradients at and beside Au. In our tests it moved some heavy elements' by next to nothing, and Bi's in Bi₂Se₃ by over half.", "The line was fitted to shifts from −1.47 to +2.45 mm/s, so one outside that range may be further off."], "structure": {"cell": {"a": 5.016, "c": 3.756}, "sites": [["Ca", "2e", 0, 0.5, 0.5], ["Ru", "1a", 0, 0, 0], ["Au", "1c", 0.5, 0.5, 0], ["N", "1b", 0, 0, 0.5]], "relaxed_in": "r²SCAN", "starting_structure": "a calculated one from the Alexandria database"}, "values": {"sites": {"Au": {"isomer_shift_mm_per_s": null, "quadrupole_splitting_mm_per_s": 1.29, "Vzz_1e21_V_per_m2": 12.1, "asymmetry": 0, "Vzz_axis": "along c"}}}, "ground_state": {"method": "r²SCAN", "program": "dft", "energy_above_hull_meV_per_atom": 56, "magnetic_order": "none"}, "notes_on_the_results": {"notes": ["The parameters are for atoms at rest. Velocities are for the γ ray of 77.3 keV. The splitting has the sign of eQVzz, for the ground level's tabulated quadrupole moment Q of +547 mb (Stone, IAEA, INDC(NDS)-0833, 2021).", "At Au the isomer shift comes out as +6.29 mm/s.", "By Löwdin's projections in the DFT code, Au's d orbitals hold 9.73 electrons, and dxy + dx²−y² − (dxz + dyz)/2 − dz² is +0.02, with z along the axis of Vzz. These counts move charge from anions to cations, so they compare only between sites with like neighbours, and to about 0.03 electron. A positive imbalance makes Vzz more positive, but uneven p orbitals, which aren't counted, often outweigh it.", "The isomer shift is against a source in Pt, from the density at the nucleus by a straight line that is fitted to the measured shifts of 12 sites. It misses those by nearly a fifth of their range, so the shift isn't given as a value."]}, "run_times": {"this_property": ["r²SCAN single point with electric field gradients (5 atoms, 4,312 k-points): 66 s on 4 vCPUs (Intel Xeon).", "r²SCAN single point with electric field gradients on a coarser k-mesh as a check (5 atoms, 1,944 k-points): 11 s on 4 vCPUs (Intel Xeon).", "r²SCAN single point (5 atoms, 882 k-points): 13 s on 4 vCPUs (AMD EPYC).", "Together these used 6.0 vCPU-minutes."]}}